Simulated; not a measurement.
{"material": "amorphous Hf₅₂Al₃₅Ti₁₃ oxide", "nominal_atomic_percent": {"Al": 12.39, "Hf": 18.41, "O": 64.6, "Ti": 4.6}, "how_its_cells_were_made": "The learned potential PET-MAD-S 1.6 cooled 6 melts of about 98 atoms (starting temperature 3900 to 4400 K) at 86 to 96 K/ps, with its pressure corrected to DFT's, to 45% of their starting temperature, and then to 300 K in a few ps. VASP, in r²SCAN+rVV10 without spin, then relaxed each glass's atoms and volume at 0 K. Springs kept the hot anions from pairing. So fast a quench leaves more disorder than a real glass has, and the composition may really crystallise or unmix.", "cell": "Number 2 of 6. One cell's values scatter about the glass's.", "atoms_in_the_cell": {"Al": 12, "Hf": 18, "O": 62, "Ti": 4}, "structure": {"method": "A learned potential's quench, last relaxed in r²SCAN+rVV10 by our DFT code.", "cubic_cell_side_angstrom": 10.261, "positions_angstrom": {"Al": [[8.51, 6.14, 2.0], [0.33, 6.06, 8.85], [0.73, 4.28, 1.05], [3.11, 4.07, 3.31], [5.8, 3.14, 2.47], [0.94, 1.0, 0.47], [10.02, 2.48, 8.8], [4.56, 8.02, 7.1], [9.16, 5.3, 6.58], [6.82, 4.23, 5.16], [7.01, 9.49, 7.55], [4.37, 5.68, 5.27]], "Hf": [[8.78, 2.79, 2.67], [3.69, 2.15, 0.34], [5.27, 6.24, 1.99], [7.42, 8.21, 0.1], [5.03, 2.99, 7.65], [3.31, 5.76, 9.32], [10.18, 9.27, 5.43], [7.39, 4.34, 9.83], [2.14, 0.42, 7.41], [2.81, 8.3, 4.18], [2.14, 4.04, 6.44], [6.52, 1.12, 5.09], [2.04, 1.13, 3.75], [5.32, 9.65, 2.62], [4.16, 9.22, 9.76], [7.21, 7.58, 4.89], [9.3, 9.6, 2.27], [7.06, 1.02, 0.01]], "O": [[4.57, 7.73, 3.28], [2.67, 7.95, 10.19], [3.35, 9.95, 3.07], [3.8, 7.33, 5.73], [0.54, 10.03, 3.6], [3.72, 5.78, 0.94], [1.0, 7.57, 4.96], [6.26, 0.84, 7.06], [8.02, 8.14, 8.46], [0.84, 9.06, 7.29], [4.7, 4.93, 3.56], [6.17, 5.83, 5.42], [4.84, 0.45, 0.87], [4.04, 3.1, 2.05], [8.7, 6.87, 5.98], [0.55, 1.04, 5.85], [7.16, 3.77, 3.51], [8.66, 9.94, 9.99], [7.12, 2.27, 1.52], [6.29, 9.49, 4.4], [2.72, 0.59, 9.6], [4.56, 7.18, 8.64], [1.57, 4.55, 2.55], [2.07, 1.58, 1.74], [1.68, 7.31, 2.6], [3.61, 3.76, 9.3], [9.19, 5.16, 8.38], [0.12, 7.72, 9.33], [7.11, 6.77, 2.93], [3.07, 2.22, 7.18], [8.32, 2.49, 9.31], [0.38, 3.05, 7.27], [4.03, 4.7, 6.78], [1.74, 5.58, 7.9], [0.78, 9.53, 1.0], [7.27, 9.78, 1.69], [7.64, 6.23, 0.33], [5.75, 2.97, 5.71], [8.38, 1.58, 4.54], [0.35, 0.78, 8.86], [6.11, 4.48, 1.17], [9.5, 5.74, 3.4], [0.83, 2.9, 10.18], [5.45, 8.1, 0.9], [8.72, 8.78, 4.08], [9.26, 7.72, 1.46], [1.12, 5.72, 0.14], [2.52, 9.96, 5.4], [8.67, 9.83, 6.83], [0.18, 2.73, 3.84], [2.63, 5.32, 4.72], [0.36, 4.81, 5.59], [9.18, 4.36, 1.33], [9.6, 1.3, 1.59], [3.78, 9.47, 7.74], [2.72, 2.83, 4.59], [6.19, 8.3, 6.59], [6.27, 4.44, 8.29], [5.53, 2.12, 9.46], [5.54, 1.46, 3.38], [6.2, 9.61, 9.21], [8.31, 3.86, 6.0]], "Ti": [[0.87, 5.93, 3.99], [9.63, 9.22, 8.48], [1.15, 7.75, 0.87], [9.79, 2.57, 5.52]]}}, "density": {"method": "The volume that VASP's r²SCAN+rVV10 gave after the learned potential's quench.", "known_error": "It was 4% from the measured density (root mean square) in 45 oxide glasses and dense films.", "g_per_cm3": 7.25}, "thermal_conductivity": {"method": "Calculated by the harmonic theory of Allen and Feldman, in r²SCAN+rVV10 without spin, by our plane-wave PAW DFT code. That relaxed the cell's atoms again at its volume, to 0.003 eV/Å, and found its force constants by perturbation theory, at 500 eV and Γ. They were interpolated to 4×4×4 wavevectors, with the long-ranged forces of the Born charges. A mode's diffusivity sums its couplings to the others by the heat flux, and we gave that sum's delta function a Gaussian's standard deviation of 1.3 meV, which is four spacings of the lower half of the modes. The modes have Bose–Einstein statistics, and the structure is frozen at every temperature. Anharmonicity, the long free paths of sound waves, any electrons' heat and a film's interfaces are left out.", "known_error": "It usually reads low, and it failed its check on films. For about 55 bulk oxide glasses at room temperature, it gave a median 0.8 of the measured value, and 0.65 to 1.1 for eight in ten. About a quarter of those were measured as diffusivities, which we multiplied by our own heat capacities. For 19 oxide and nitride films the median was 0.8 too, but that range was 0.5 to 1.6, and it predicted the changes between one laboratory's films no better than assuming none. In–Zn and In–Ga–Zn oxides read 0.45 to 0.75, and no oxide of Hf or Zr could be checked. Other temperatures are nearly unchecked, and the cold values can be much lower still, as Si₃N₄'s was at 100 K.", "at_300_k_w_per_m_k": 0.953, "along_x_y_and_z_at_300_k_w_per_m_k": [0.933, 0.946, 0.98], "by_temperature_w_per_m_k": {"100 K": 0.395, "150 K": 0.592, "200 K": 0.748, "250 K": 0.866, "300 K": 0.953, "400 K": 1.07, "500 K": 1.13, "600 K": 1.17}}, "dielectric_response": {"method": "Perturbation theory in r²SCAN+rVV10 by our DFT code, on a shifted 2×2×2 mesh, with the ions' part from the harmonic modes at Γ. One soft mode can dominate that part in a cell.", "known_error": "These weren't themselves checked against measurements. In 356 oxide cells both constants were a median 2% above those of a method in VASP, whose static constant erred by about 25% against measured oxides. That one was 1.6 to 1.8 times too high for five of nine films with much La or Zr, and only 0.4 to 0.6 of the four highest measured constants, those of Nb₂O₅, SrTa₂O₆, LaLuO₃ and a bismuth borate.", "electronic_dielectric_constant": 4.16, "static_dielectric_constant": 18.9, "mean_born_charges_e": {"Al": 3.05, "Hf": 4.95, "O": -2.33, "Ti": 4.66}}, "run_times": ["r²SCAN+rVV10 relaxation, perturbation theory with a field and Allen–Feldman sums in our DFT code (96 atoms): 564 s on 16 vCPUs (AMD EPYC)."]}